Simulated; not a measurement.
{"formula": "La4Ru2In5", "space_group": "P2/m", "property": "orbital make-up of the electronic states", "method": {"name": "r²SCAN, with Löwdin's projections of the states", "program": "our DFT code", "known_error": "In our tests on 61 crystals, our DFT code and VASP agreed within 0.05 eV on a centre and 1 point on a share nine times in ten, but another choice of orbitals often changes a share by 10 to 60% of itself, and typically moves a centre by 0.1 eV, or by 0.3 for an early metal's d and 0.7 for a metal's p."}, "notes": ["Our DFT code projects the states on free atoms' orbitals, made orthogonal by Löwdin's method, and our own script averages over energy, so counts and shares are approximate.", "A shell's centre is the mean energy of the middle 80% of its filled states, over all its element's atoms, and its marks are the means around their 10% and 90% points. Its count includes its share of the bonds, so a formally empty shell has one too.", "Energies are from the Fermi level, and states are counted down to −12 eV, or −17 for La 5d, In 5s and In 5p. A shell may have gaps between its marks, so its centre is a mean and needn't be a level. Weight in a distant band can pull a mark far out, and the centre too.", "Densities of states are of both spins, and are converged to about 5%, except beside narrow peaks and in dips. Those at the Fermi level are averaged over about 0.1 eV, so beside a steep edge they take in its tail.", "The rest of the states lies in shells that aren't named, such as most elements' outer s, or in no orbital, as between the atoms. Most metals' empty p shells aren't projected on, so their neighbours' counts and shares take in part of that weight.", "The d shell of La is wide enough to take in part of the neighbours' states, so its weight in the filled states and at the Fermi level can be too high.", "The f shell of La is empty in the free atom, so its count is mixed in from other states, and its weight in the filled states and at the Fermi level depends much on the projection.", "These states are calculated without spin–orbit coupling, which would split In 5p."], "values": {"filled_shells": {"La 5d": {"electrons_per_atom": 2.2, "centre_eV": -2.02, "lower_mark_eV": -5.1, "upper_mark_eV": -0.4}, "La 4f": {"electrons_per_atom": 0.2, "centre_eV": -1.33, "lower_mark_eV": -3.0, "upper_mark_eV": -0.3}, "Ru 4d": {"electrons_per_atom": 7.4, "centre_eV": -1.76, "lower_mark_eV": -2.8, "upper_mark_eV": -0.7}, "In 5s": {"electrons_per_atom": 1.2, "centre_eV": -5.32, "lower_mark_eV": -7.2, "upper_mark_eV": -2.2}, "In 5p": {"electrons_per_atom": 1.9, "centre_eV": -2.07, "lower_mark_eV": -6.2, "upper_mark_eV": -0.3}}, "states_at_the_fermi_level_per_eV_per_atom": 0.67, "mean_states_per_eV_per_atom_in_ranges_from_the_fermi_level": {"−1.5 to 0 eV": 0.86, "−0.3 to 0 eV": 0.65, "0 to 0.3 eV": 0.65, "0 to 1.5 eV": 0.63}, "shares_at_the_fermi_level_percent": {"In 5p": 40, "La 5d": 27, "Ru 4d": 19, "La 4f": 5, "In 5s": 3, "the rest": 6}, "states_at_the_fermi_level_per_eV_per_atom_of_its_element": {"La 5d": 0.5, "La 4f": 0.09, "Ru 4d": 0.69, "In 5s": 0.041, "In 5p": 0.58}}, "structure": {"cell": {"a": 7.89, "b": 3.904, "c": 9.76, "beta": 93.24}, "sites": [["La", "2m", 0.2875, 0, 0.5525], ["La", "2m", 0.3311, 0, 0.156], ["Ru", "2n", 0.4172, 0.5, 0.3483], ["In", "1b", 0, 0.5, 0], ["In", "2n", 0.0485, 0.5, 0.3243], ["In", "2n", 0.3137, 0.5, 0.8413]], "relaxed_in": "r²SCAN", "starting_structure": "a calculated one from the Alexandria database"}, "ground_state": {"method": "r²SCAN", "program": "our DFT code", "energy_above_hull_meV_per_atom": 114, "magnetic_order": "none"}, "notes_on_the_results": {"notes": ["Within 1.5 eV of the Fermi level the density of states, per eV and atom and averaged over about 0.1 eV, is highest (1.19) at the lower end of that range. Within 1.5 eV of the Fermi level it is lowest (0.57) at +1.20 eV."]}, "run_times": {"this_property": ["Our DFT code, r²SCAN single point with density of states (11 atoms, 180 k-points, 1,071-point k-mesh for the density of states): 97 s on 16 vCPUs (Intel Xeon)."]}}